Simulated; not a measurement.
{"material": "amorphous SiO₂/largely crystalline HfO₂ with an oxide layer of 50% Ce and 50% Sr", "family": "dipole layers between amorphous silica and largely crystalline hafnia", "design": {"dopant": "Sr", "codopant": "Ce", "share": 50}, "added_cations_1e14_per_cm2": {"Ce": 3.63, "Sr": 3.63}, "method": "Learned potentials made this structure. NEP89 quenched the two films, and PET-MAD relaxed them, and then, with every mass set to 25 u, melted the middle of the stack at 5000 K, held it at 3200 K for 4.5 ps, cooled it to 1400 K in 9 ps and then to 100 K, and relaxed it. r²SCAN at 500 eV (PAW, Γ point, dipole correction) then relaxed it for up to 12 steps, towards 0.12 eV/Å. Atoms tagged 0 stayed where the potentials put them, and those tagged 2 moved as one body. The undoped stacks' and crystalline oxides' values were calculated beforehand in the DFT code, with the same PAW files. A threshold shift is the vacuum step of a blank, which is the same stack with a layer of HfO₂, less this stack's.", "check_against_measurements": "This method missed its check: for six elements, differences between mean shifts were 0.32 V off, where 0.25 was allowed and predicting no change gives 0.44. That supports a large change's direction, and not its size. The other quantities are unchecked. No measured shift was compared for Ce. Measured with Sr alone, in other stacks: the most negative of five caps of unknown dose (Kirsch et al., Applied Physics Letters, 2008), whose shifts were 0.25 to 0.6 V in size (Sivasubramani et al., VLSI Symposium 2007).", "limits": "There is no silicon channel, gate metal or fixed charge, and the layer was put at the interface by hand. The potentials have no explicit long-range electrostatics. PET-MAD's energies favour large dipoles more than r²SCAN's do, so it probably exaggerates differences between layers. The slab's free faces can set its gap. The melt's height is fixed by an assumed volume for each oxide, which the added thickness mostly repeats.", "note": "This is one small glass. Its step scatters from glass to glass by 0.6 to 1.2 V, depending on the layer, so only the mean of many is a prediction. A state's shares are as the DFT code divides it among the atoms, and another division would give other shares.", "zero_of_the_shifts": "The blank only adds HfO₂ to HfO₂, which should shift nothing, yet its vacuum step lies 0.26 ± 0.05 V from that of the stack with no layer, for an unknown cause. So the zero of these shifts is unsure by about that much, and those from the blank were mostly more negative than the measured ones.", "threshold_shift_of_all_cells_V": {"mean": -0.709, "standard_error": 0.071, "cells": 123, "mean_from_the_stack_with_no_layer": -0.44}, "r2SCAN": {"vacuum_step_hafnia_less_silica_eV": -0.308, "slab_gap_eV": 1.578, "highest_filled_state_shares": {"O": 0.95, "Si": 0.0, "Hf": 0.04, "Ce": 0.01, "Sr": 0.01}, "lowest_empty_state_shares": {"O": 0.04, "Si": 0.0, "Hf": 0.0, "Ce": 0.95, "Sr": 0.0}, "threshold_shift_V": -0.146, "largest_force_left_eV_per_angstrom": 0.094, "dopants": {"Ce": {"effective_coordination_number": 5.07, "oxygen_bond_angstrom": 2.246, "share_of_its_oxygens_on_Si": 0.29, "share_of_its_oxygens_on_Hf": 0.71}, "Sr": {"effective_coordination_number": 6.24, "oxygen_bond_angstrom": 2.592, "share_of_its_oxygens_on_Si": 0.68, "share_of_its_oxygens_on_Hf": 0.41}}, "Si_O_Si_bridges": 41, "oxygens_on_one_Si": 14, "O_O_bonds": 0}, "structure_from_the_learned_potentials": {"cell_angstrom": [10.5, 10.5, 29.0], "elements": "O O Si Si Si O O O Si O O Si O O Si O Si O Si Si O O O O O Si O Si O O O O Si O Si Si O O Si O O O O Si O O O O O O Si O O Si O O O O O O Si O Si O Si Si O O O Si Si O O O O O O O Hf O O Hf O Hf O Hf Hf O Hf O Hf Hf O O Hf O O O Hf O O O O O O Hf O O Hf O O Hf O O Hf O Hf O Hf O Hf Hf Hf O Hf O Hf O O O Hf O O O O O O O O O Hf O O Hf Ce O O Sr O Sr O O Ce O O Ce O Ce O Sr O Sr O O", "tags": "11100011100110011011101000011110000000100010011110101111001111101011100022111121112122111221121122212221122111211111211112212211121212112211111211111111111111111111", "positions_angstrom": [[6.264, 0.326, 10.697], [9.826, 1.297, 9.798], [9.862, 5.052, 11.895], [5.177, 0.056, 6.745], [10.236, 8.836, 7.131], [8.065, 0.122, 8.444], [9.354, 4.732, 13.387], [1.841, 10.173, 10.195], [3.628, 1.726, 16.245], [1.141, 4.42, 7.524], [4.697, 5.555, 5.564], [9.562, 5.737, 14.719], [0.035, 1.854, 12.33], [2.021, 5.082, 5.16], [1.091, 3.98, 5.958], [1.482, 8.113, 11.63], [7.133, 9.605, 11.404], [6.965, 6.523, 6.708], [9.269, 10.321, 9.488], [4.774, 3.949, 9.153], [1.618, 6.308, 9.64], [5.476, 10.496, 8.308], [7.938, 6.7, 9.108], [4.266, 1.364, 6.346], [8.49, 2.088, 6.715], [3.159, 6.142, 5.69], [2.283, 10.496, 5.374], [5.356, 1.004, 9.524], [9.187, 6.43, 11.324], [1.544, 2.361, 10.179], [3.243, 6.226, 12.019], [9.384, 10.019, 6.335], [2.674, 8.983, 5.888], [4.204, 9.258, 6.466], [2.622, 1.268, 6.358], [8.585, 3.684, 6.372], [8.774, 4.814, 7.552], [2.877, 6.382, 7.277], [2.312, 1.072, 9.551], [6.706, 0.15, 6.139], [2.934, 7.616, 5.006], [1.292, 8.655, 6.72], [2.262, 0.072, 12.744], [8.154, 0.487, 6.866], [1.854, 2.555, 5.78], [8.679, 9.759, 10.893], [3.22, 4.333, 8.865], [6.852, 9.695, 12.972], [1.88, 6.515, 18.011], [9.471, 7.399, 6.938], [1.875, 6.581, 11.262], [7.084, 4.106, 5.781], [5.089, 4.977, 13.419], [0.03, 2.348, 10.812], [5.594, 2.507, 9.001], [6.396, 2.939, 12.672], [10.009, 3.853, 5.525], [5.543, 4.683, 7.928], [6.858, 5.499, 11.49], [6.855, 8.009, 11.043], [7.699, 6.638, 10.701], [4.906, 4.193, 10.75], [2.447, 9.458, 11.566], [2.164, 1.002, 7.918], [5.841, 4.32, 12.097], [2.068, 5.464, 8.341], [9.801, 3.816, 10.828], [3.848, 1.174, 10.117], [0.945, 5.443, 12.016], [8.352, 6.4, 7.57], [6.032, 5.204, 6.454], [10.206, 9.215, 8.712], [9.348, 3.455, 22.349], [1.842, 10.315, 21.73], [9.549, 1.766, 20.239], [4.536, 0.983, 15.14], [3.033, 2.707, 13.293], [1.776, 3.647, 17.991], [3.285, 8.716, 22.179], [9.75, 1.792, 16.43], [6.724, 2.202, 21.852], [0.402, 10.438, 16.666], [9.927, 8.799, 23.994], [5.863, 3.889, 21.223], [1.873, 1.72, 23.655], [3.054, 1.679, 21.992], [8.564, 8.307, 17.994], [4.931, 5.846, 21.17], [3.441, 4.99, 18.065], [4.102, 3.497, 22.145], [8.66, 1.536, 22.144], [10.063, 10.26, 19.868], [9.109, 10.376, 17.998], [6.784, 4.872, 22.89], [5.905, 0.062, 21.017], [2.361, 5.111, 20.032], [9.739, 7.149, 22.108], [7.186, 7.862, 23.92], [5.91, 6.736, 22.969], [4.89, 3.871, 19.301], [9.853, 10.29, 21.854], [1.478, 3.671, 21.856], [1.954, 8.767, 23.809], [4.288, 8.303, 15.357], [2.23, 9.418, 17.043], [0.6, 7.042, 23.569], [1.696, 6.931, 21.87], [2.115, 1.891, 20.254], [5.615, 7.392, 19.8], [10.162, 8.571, 16.556], [1.866, 5.146, 23.878], [5.459, 2.142, 18.452], [4.323, 3.154, 16.726], [0.299, 0.023, 14.668], [8.389, 1.866, 18.08], [8.345, 6.749, 14.674], [8.693, 5.359, 22.11], [8.487, 8.999, 20.016], [0.87, 3.388, 19.841], [6.705, 1.325, 16.912], [0.92, 6.731, 19.779], [2.997, 5.292, 22.17], [0.485, 3.504, 23.55], [3.302, 8.346, 20.214], [8.356, 8.658, 22.515], [9.869, 1.539, 23.837], [1.321, 1.509, 13.768], [10.136, 5.139, 20.365], [9.758, 6.711, 18.467], [7.353, 10.452, 22.513], [0.422, 3.387, 16.488], [9.889, 5.33, 23.89], [2.023, 1.646, 15.978], [5.37, 8.507, 21.732], [7.351, 7.023, 21.478], [7.225, 6.805, 18.6], [3.915, 6.882, 23.23], [4.281, 0.14, 22.417], [0.926, 0.671, 18.521], [5.614, 9.348, 19.202], [8.475, 5.1, 18.723], [7.264, 3.617, 17.817], [7.627, 4.567, 20.413], [0.661, 10.389, 23.443], [2.728, 10.185, 19.2], [4.001, 9.117, 11.646], [4.014, 0.855, 17.622], [8.848, 8.977, 14.36], [0.799, 8.738, 19.594], [4.741, 0.938, 12.715], [4.522, 1.276, 20.169], [0.58, 6.429, 14.68], [2.736, 4.686, 13.758], [3.033, 5.446, 15.954], [6.997, 1.271, 19.494], [2.001, 7.44, 16.098], [9.789, 3.484, 18.38], [5.374, 9.587, 16.513], [7.295, 8.843, 16.47], [5.163, 7.51, 13.008], [4.546, 6.589, 18.341], [6.534, 3.362, 15.213], [0.984, 3.511, 14.569], [9.499, 4.787, 16.072]]}, "structure_after_r2SCAN": {"cell_angstrom": [10.5, 10.5, 29.0], "elements": "O O Si Si Si O O O Si O O Si O O Si O Si O Si Si O O O O O Si O Si O O O O Si O Si Si O O Si O O O O Si O O O O O O Si O O Si O O O O O O Si O Si O Si Si O O O Si Si O O O O O O O Hf O O Hf O Hf O Hf Hf O Hf O Hf Hf O O Hf O O O Hf O O O O O O Hf O O Hf O O Hf O O Hf O Hf O Hf O Hf Hf Hf O Hf O Hf O O O Hf O O O O O O O O O Hf O O Hf Ce O O Sr O Sr O O Ce O O Ce O Ce O Sr O Sr O O", "tags": "11100011100110011011101000011110000000100010011110101111001111101011100022111121112122111221121122212221122111211111211112212211121212112211111211111111111111111111", "positions_angstrom": [[6.29, 0.383, 10.66], [9.862, 1.34, 9.674], [9.877, 5.099, 11.769], [5.177, 0.056, 6.745], [10.236, 8.836, 7.131], [8.065, 0.122, 8.444], [9.249, 4.773, 13.21], [1.855, 10.166, 10.145], [3.49, 1.833, 16.003], [1.141, 4.42, 7.524], [4.697, 5.555, 5.564], [9.291, 5.869, 14.474], [-0.052, 1.924, 12.215], [2.021, 5.082, 5.16], [1.091, 3.98, 5.958], [1.488, 8.141, 11.618], [7.155, 9.677, 11.374], [6.965, 6.523, 6.708], [9.291, 10.349, 9.465], [4.76, 3.957, 9.131], [1.623, 6.335, 9.62], [5.476, 10.496, 8.308], [7.918, 6.759, 9.074], [4.266, 1.364, 6.346], [8.49, 2.088, 6.715], [3.159, 6.142, 5.69], [2.283, 10.496, 5.374], [5.356, 1.026, 9.5], [9.223, 6.499, 11.232], [1.567, 2.38, 10.161], [3.265, 6.269, 11.971], [9.384, 10.019, 6.335], [2.674, 8.983, 5.888], [4.204, 9.258, 6.466], [2.622, 1.268, 6.358], [8.585, 3.684, 6.372], [8.774, 4.814, 7.552], [2.877, 6.382, 7.277], [2.321, 1.081, 9.539], [6.706, 0.15, 6.139], [2.934, 7.616, 5.006], [1.292, 8.655, 6.72], [2.241, 0.112, 12.663], [8.154, 0.487, 6.866], [1.854, 2.555, 5.78], [8.714, 9.844, 10.9], [3.207, 4.334, 8.858], [6.84, 9.78, 12.932], [1.699, 6.743, 17.739], [9.471, 7.399, 6.938], [1.888, 6.617, 11.233], [7.084, 4.106, 5.781], [5.131, 5.002, 13.344], [0.022, 2.404, 10.699], [5.581, 2.521, 8.972], [6.449, 2.977, 12.561], [10.009, 3.853, 5.525], [5.543, 4.683, 7.928], [6.87, 5.544, 11.396], [6.898, 8.078, 11.022], [7.715, 6.703, 10.661], [4.89, 4.224, 10.719], [2.465, 9.475, 11.522], [2.164, 1.002, 7.918], [5.878, 4.356, 12.013], [2.068, 5.464, 8.341], [9.842, 3.896, 10.668], [3.854, 1.19, 10.104], [0.953, 5.479, 11.978], [8.352, 6.4, 7.57], [6.032, 5.204, 6.454], [10.206, 9.215, 8.712], [9.176, 3.673, 22.086], [1.671, 10.534, 21.467], [9.383, 1.978, 19.971], [4.333, 0.92, 14.982], [3.038, 2.709, 13.195], [1.606, 3.864, 17.728], [3.113, 8.934, 21.915], [9.605, 1.97, 16.165], [6.54, 2.405, 21.585], [0.232, 10.623, 16.451], [9.755, 9.017, 23.73], [5.697, 4.105, 20.978], [1.701, 1.939, 23.392], [2.882, 1.897, 21.729], [8.393, 8.492, 17.781], [4.756, 6.062, 20.904], [3.266, 5.213, 17.838], [3.93, 3.716, 21.881], [8.488, 1.754, 21.881], [9.898, 10.459, 19.628], [8.945, 10.565, 17.758], [6.612, 5.09, 22.626], [5.742, 0.294, 20.767], [2.186, 5.337, 19.758], [9.567, 7.367, 21.844], [7.014, 8.08, 23.657], [5.738, 6.954, 22.705], [4.7, 4.081, 19.011], [9.682, 10.509, 21.59], [1.306, 3.889, 21.592], [1.782, 8.985, 23.545], [4.108, 8.392, 15.179], [2.067, 9.6, 16.828], [0.428, 7.26, 23.305], [1.525, 7.149, 21.607], [1.951, 2.109, 19.986], [5.446, 7.596, 19.555], [10.013, 8.749, 16.366], [1.694, 5.364, 23.615], [5.316, 2.358, 18.178], [4.17, 3.292, 16.353], [0.207, 0.095, 14.46], [8.238, 2.043, 17.834], [7.971, 6.75, 14.339], [8.521, 5.577, 21.846], [8.301, 9.22, 19.783], [0.689, 3.588, 19.582], [6.579, 1.526, 16.662], [0.737, 6.932, 19.52], [2.825, 5.51, 21.906], [0.313, 3.722, 23.286], [3.14, 8.585, 19.948], [8.184, 8.877, 22.252], [9.697, 1.757, 23.573], [1.276, 1.573, 13.612], [9.961, 5.344, 20.108], [9.584, 6.89, 18.2], [7.181, 10.67, 22.249], [0.262, 3.568, 16.234], [9.718, 5.548, 23.626], [1.872, 1.764, 15.78], [5.198, 8.725, 21.468], [7.172, 7.24, 21.209], [7.052, 6.998, 18.363], [3.743, 7.1, 22.967], [4.109, 0.358, 22.153], [0.752, 0.892, 18.291], [5.444, 9.539, 18.882], [8.302, 5.288, 18.476], [7.093, 3.807, 17.584], [7.454, 4.764, 20.158], [0.489, 10.607, 23.179], [2.566, 10.421, 18.954], [4.016, 9.135, 11.609], [3.874, 1.051, 17.418], [8.844, 8.962, 14.153], [0.617, 8.934, 19.334], [4.755, 0.972, 12.641], [4.359, 1.495, 19.911], [0.183, 6.752, 14.474], [2.81, 4.696, 13.652], [2.842, 5.66, 15.7], [6.829, 1.466, 19.233], [1.793, 7.664, 15.835], [9.622, 3.679, 18.116], [5.205, 9.677, 16.358], [7.152, 8.972, 16.231], [5.233, 7.536, 13.014], [4.374, 6.81, 18.085], [6.667, 3.6, 15.023], [0.942, 3.656, 14.357], [9.262, 4.912, 15.819]]}, "run_times": ["melt and quench of 2 cells with the learned potential PET-MAD, 64 runs (164 atoms): 2,319 to 6,924 s each on 4 vCPUs (AMD EPYC, Intel Xeon).", "r²SCAN relaxation, 128 runs (164 atoms): 512 to 8,379 s each on 16 vCPUs (AMD EPYC, Intel Xeon).", "HSE06 single point, 4 runs (164 atoms): 915 to 1,430 s each on 16 vCPUs (Intel Xeon)."]}